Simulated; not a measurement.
{"formula": "BaCa4Se5", "space_group": "C2/m", "property": "phonon spectrum", "method": {"name": "harmonic phonons by finite displacements in r²SCAN+rVV10", "program": "The DFT code for the forces and phonopy 4.13 for the interpolation, with our own scripts for the force constants and sums", "known_error": "In our tests of r²SCAN on insulators without moments, the highest optical frequency at Γ, without any longitudinal shift, was typically 1.3% from the measured one (91 crystals) and the entropy at 298 K 1.2% (62), with nine in ten within about 6 and 4%, but one soft polar mode was 30% too low."}, "notes": ["The force constants are from frozen waves at 6 distinct wavevectors, on a superlattice that is at least 8 Å across.", "The LO–TO splitting is from Born charges and ε∞ found by perturbation theory with r²SCAN.", "The optical frequencies at Γ are without the shift of the longitudinal modes.", "On a superlattice under 10 Å across the displacements may be off by 5% or more, since it has few of the long waves on which they rest.", "The sums over the modes are given whether or not the crystal survives to each temperature, and leave out anharmonicity and thermal expansion.", "An instability between the calculated wavevectors could be missed, as could a weak one to a uniform strain.", "The Debye temperature is that of a Debye spectrum with the same mean frequency, and can lie far from the usual one, which rests on the sound waves.", "The dispersion's lines are in the reciprocal axes of the conventional cell, and run from Γ up to the wave that doubles the primitive cell. A point with * is interpolated, which is least sure for the lowest branches, and can make a real mode imaginary. At ζ = 0 the longitudinal modes have their shift for that direction. On a superlattice under 10 Å across, a low mode with * can be off by half or more, as one was in our test of HfVGe.", "Wavevectors q are in the reciprocal axes of the conventional cell.", "The remaining notes are on the crystal's structure and ground state.", "The gap in r²SCAN+rVV10 is typically 20 to 30% too narrow, by our tests."], "structure": {"cell": {"a": 14.204, "b": 4.271, "c": 10.528, "beta": 119.5}, "sites": [["Ba", "2a", 0, 0, 0], ["Ca", "4i", 0.2003, 0, 0.7922], ["Ca", "4i", 0.4026, 0, 0.5984], ["Se", "2c", 0, 0, 0.5], ["Se", "4i", 0.2058, 0, 0.3143], ["Se", "4i", 0.3904, 0, 0.1106]], "relaxed_in": "r²SCAN+rVV10", "starting_structure": "a calculated one from the Alexandria database"}, "values": {"has_imaginary_modes": false, "highest_frequency_cm-1": 254, "optical_frequencies_at_gamma_cm-1": [70, 84, 86, 92, 101, 106, 113, 118, 121, 123, 132, 138, 145, 145, 150, 157, 157, 162, 163, 172, 179, 180, 183, 204, 213, 216, 227], "highest_longitudinal_frequency_at_gamma_cm-1": 254, "frequencies_at_zone_boundary_cm-1": {"q = (0, 0, 1/2)": [42, 45, 48, 55, 80, 83, 93, 97, 106, 116, 116, 119, 121, 124, 135, 138, 146, 154, 157, 162, 169, 173, 175, 178, 180, 189, 207, 225, 238, 248], "q = (1, 0, 1/2)": [54, 62, 64, 66, 75, 78, 83, 88, 101, 107, 112, 118, 118, 123, 135, 149, 150, 150, 154, 163, 164, 173, 178, 180, 182, 183, 196, 228, 239, 251], "q = (1, 0, 0)": [59, 60, 72, 74, 81, 83, 84, 88, 95, 105, 106, 115, 120, 127, 128, 139, 149, 149, 150, 153, 163, 174, 180, 181, 182, 182, 217, 234, 236, 249], "q = (1/2, 1/2, 0)": [68, 71, 82, 92, 97, 104, 108, 110, 113, 119, 124, 127, 128, 135, 141, 143, 149, 150, 150, 153, 167, 170, 178, 181, 185, 186, 196, 205, 212, 229], "q = (1/2, 1/2, 1/2)": [71, 76, 86, 93, 99, 103, 106, 109, 110, 119, 123, 124, 128, 133, 137, 142, 152, 153, 154, 158, 164, 169, 176, 184, 185, 185, 196, 198, 211, 236]}, "dispersion_cm-1": {"(ζ, 0, 0)": {"ζ = 0": [0, 0, 0, 70, 84, 86, 95, 101, 106, 113, 121, 121, 123, 133, 138, 145, 145, 150, 157, 158, 162, 164, 179, 180, 183, 203, 207, 213, 227, 254], "ζ = 1/2*": [36, 40, 60, 72, 79, 83, 88, 95, 96, 113, 115, 117, 124, 126, 137, 143, 148, 150, 151, 159, 163, 171, 179, 180, 183, 186, 208, 226, 236, 252], "ζ = 1": [59, 60, 72, 74, 81, 83, 84, 88, 95, 105, 106, 115, 120, 127, 128, 139, 149, 149, 150, 153, 163, 174, 180, 181, 182, 182, 217, 234, 236, 249]}, "(0, ζ, 0)": {"ζ = 0": [0, 0, 0, 71, 84, 86, 92, 101, 108, 113, 118, 121, 124, 132, 138, 145, 145, 150, 157, 157, 163, 168, 172, 179, 183, 204, 213, 216, 227, 252], "ζ = 1/2*": [72, 76, 79, 95, 96, 103, 105, 110, 112, 119, 122, 126, 130, 135, 139, 141, 145, 145, 155, 162, 165, 170, 178, 184, 185, 186, 189, 206, 220, 224], "ζ = 1": [59, 60, 72, 74, 81, 83, 84, 88, 95, 105, 106, 115, 120, 127, 128, 139, 149, 149, 150, 153, 163, 174, 180, 181, 182, 182, 217, 234, 236, 249]}, "(0, 0, ζ)": {"ζ = 0": [0, 0, 0, 70, 84, 86, 95, 101, 106, 113, 120, 121, 123, 134, 138, 145, 145, 150, 157, 157, 162, 172, 179, 180, 183, 190, 213, 215, 227, 253], "ζ = 1/4*": [24, 25, 44, 62, 72, 90, 95, 106, 106, 113, 117, 120, 124, 129, 131, 144, 145, 153, 156, 162, 165, 172, 178, 180, 181, 187, 210, 219, 234, 251], "ζ = 1/2": [42, 45, 48, 55, 80, 83, 93, 97, 106, 116, 116, 119, 121, 124, 135, 138, 146, 154, 157, 162, 169, 173, 175, 178, 180, 189, 207, 225, 238, 248]}}, "density_of_states": {"bin_width_cm-1": 20, "percent_of_modes": [0, 1, 2, 8, 10, 15, 14, 15, 11, 12, 5, 5, 1]}, "mean_frequency_cm-1": 140, "mean_frequency_by_element_cm-1": {"Ba": 101, "Ca": 169, "Se": 125}, "debye_temperature_of_the_mean_frequency_K": 269, "widest_gap_cm-1": 0, "zero_point_energy_meV_per_atom": 26.1, "vibrational_free_energy_meV_per_atom": {"50 K": 25, "100 K": 21, "200 K": -1, "298 K": -34, "600 K": -179, "1000 K": -431}, "vibrational_entropy_J_per_K_mol_atoms": {"50 K": 3.9, "100 K": 13.2, "200 K": 27.5, "298 K": 36.9, "600 K": 53.9, "1000 K": 66.6}, "isochoric_heat_capacity_J_per_K_mol_atoms": {"50 K": 8.7, "100 K": 17.8, "200 K": 22.8, "298 K": 23.9, "600 K": 24.7, "1000 K": 24.8}, "isochoric_specific_heat_at_298_K_J_per_g_K": 0.345, "mean_on_site_force_constant_N_per_m": {"Ba": 96, "Ca": 72, "Se": 80}, "rms_displacement_along_one_axis_at_298_K_Å": {"Ba": 0.093, "Ca": 0.099, "Se": 0.094}, "rms_displacement_along_one_axis_at_0_K_Å": {"Ba": 0.038, "Ca": 0.053, "Se": 0.044}, "rms_displacement_by_axis_at_298_K_Å": {"Ba": {"a": 0.094, "b": 0.092, "c": 0.092}, "Ca": {"a": 0.098, "b": 0.098, "c": 0.099}, "Se": {"a": 0.094, "b": 0.094, "c": 0.094}}}, "ground_state": {"method": "r²SCAN+rVV10", "program": "dft", "energy_above_hull_meV_per_atom": 38, "magnetic_order": "none"}, "notes_on_the_results": {"notes": ["The zone's boundary is listed only where a wave doubles the cell. The softest mode there has 45% of its kinetic energy on Ba, 42% on Se and 13% on Ca, and moves the atoms mostly along b. Ba moves furthest.", "The spectrum has no gap wider than 6 cm⁻¹."]}, "run_times": {"this_property": ["r²SCAN+rVV10 single point (10 atoms, 128 k-points): 23 s on 4 vCPUs (AMD EPYC).", "r²SCAN+rVV10 single point, 90 runs: from 10 s (10 atoms, 128 k-points) to 31 s (20 atoms, 64 k-points) on 16 vCPUs (AMD EPYC), summing to 33 min.", "r²SCAN DFPT permittivity and Born charges with their ground state (10 atoms, 81 k-points, further k-points of its own for the field's response): 25 s on 16 vCPUs (AMD EPYC).", "phonopy, phonon spectrum and thermal properties from given force constants (10 atoms): 3 s on 4 vCPUs (AMD EPYC).", "phonopy, phonon density of states from given force constants (10 atoms): 2 s on 4 vCPUs (AMD EPYC).", "phonopy, phonon dispersion from given force constants (10 atoms): 2 s on 4 vCPUs (AMD EPYC).", "Together these used 9.0 vCPU-hours."]}}